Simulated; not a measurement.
{"what": "The least recoil energy that knocks Ti off a surface, as in sputtering and in the ion step of plasma atomic layer etching", "surface": "bare TiN(100), then modified (N replaced by 3 F: 2 in the cell, or 2.8 per nm²)", "kick": "It's given to the Ti atom, along the outward normal.", "series": "Other records change the material, its ending, the modifier, its coverage, the kicked atoms or the angle.", "method": "Born–Oppenheimer molecular dynamics in plane-wave PAW DFT, with r²SCAN in VASP, a cutoff of 400 eV and no dipole correction. It has a shifted 2×2 mesh, Gaussian smearing of 0.2 eV, whose free energy it follows, and the PAW files F, N and Ti_pv.", "search": "The kicked atoms are given one common velocity, and the rest start still, at 0 K. Velocity Verlet moves them on VASP's forces, with no thermostat and a time step that keeps each move under about 0.1 Å. As bonds stretch, the electrons are solved again from spin-polarised starts, and a lower state is taken. A trial near the threshold then goes back to about where that state became the lower. The energy that it still gains is added to the outward motion of the kicked atoms and their ligands. A trial ends once the leading atom has turned back, or has come clear, with whatever it carries, by 2.5 Å more than the covalent radii's sum and at least 4 Å, or by 0.8 Å less once it's over the whole slab and pulled by under 0.2 eV/Å. One that does neither in 1.6 ps or 700 steps, or that nears the slab's next image, counts as not leaving. One that is clear counts as leaving if it has energy to spare. That is its kinetic energy along the normal, less the binding that remains and the numerical drift of the total energy, of which a hot molecule, or one with atoms that weren't kicked, is charged only its rise's share. The binding comes from the slab and the fragment calculated apart, each neutral and as it stands. Kicks are tried until one that takes it off and one that doesn't lie within 6%. That assumes that a stronger kick never does less, which can fail where the atom runs into others or can take them with it. Where that seemed likely, a weaker kick was tried too.", "limits": "This is one site and one direction, and counts only the first flight. What leaves is taken to be neutral, and the electrons stay in their lowest state that was found. Their total spin is free to change, which a real flight may be too quick for, and would then cost more. There are no vibrations, which would spread the threshold, and no spin–orbit coupling, which would lower it for a heavy open-shell atom. It isn't the ion energy at which sputtering begins, since an ion passes on only part of its energy, and that has to be turned outwards.", "check_against_measurements": "Three thresholds in r²SCAN were checked against electron-beam damage. A threshold's largest part is the energy to free an atom, which was checked by 24 elements' cohesive energies, without zero-point or spin–orbit terms. In r²SCAN those are a mean of 0.36 eV (6%) off, and the differences between elements 0.51 eV (25%), of which 94% have the right sign. The three thresholds meet the marks that were set beforehand, and those differences miss theirs, of 20%. Neither check has a surface of this sort, so it's unchecked.", "slab": "Ti₃₂F₆N₃₀, over 71 Å². The slab was cut from the bulk crystal, with 4 atomic layers. The lowest 2 are held at the bulk's places. The modified layer is the lowest, in r²SCAN+rVV10 in our DFT code, of those that learned potentials proposed after 9,205 trial structures. A plasma leaves a layer that is less ordered, and often thicker. Its lattice is r²SCAN+rVV10's, from our DFT code. Its free atoms were relaxed in r²SCAN in VASP, to a largest force of 0.03 eV/Å.", "threshold_in_r²SCAN": {"eV": 9.04, "between_eV": [9.018, 9.265], "found": "where the spare energy vanishes, by interpolation", "the_Ti_leaves_just_above_it_as": "Ti", "ratio_to_the_frozen_removal_energy": 0.85}, "the_kicked_atoms": {"about": "In r²SCAN, before the kick. Bonds are judged by distance, up to 1.25 times the covalent radii's sum, but none is counted between a compound's cations, and only one for an H on a non-metal. Bader's charges scatter by about 0.1 e between like atoms.", "kicked_mass_Da": 47.9, "depth_of_the_Ti_under_the_highest_atom_Å": 0.2, "bonds_to_the_rest_Å": {"Ti–N": [1.95], "Ti–F": [1.94, 1.97, 1.97, 2.0]}, "Bader_charges_e": {"the_kicked_Ti": 1.92, "mean_of_the_atoms_that_hold_it": {"F": -0.74, "N": -1.82}}}, "frozen_removal_energy": {"about": "The energy to take the kicked atoms far away with every atom frozen, theirs and the slab's, as single points on the r²SCAN structure. The slab and the free atoms are each neutral, and each the lowest that a few starting spins led to. The other methods start from r²SCAN's electronic states, and only rVV10 has long-range dispersion. Nothing relaxes, so it's more than a desorption energy.", "eV": {"r²SCAN": 10.69, "r²SCAN+rVV10": 10.94, "PBEsol": 11.85, "RPBE": 9.82}, "the_methods": "agree that it costs energy", "spread_eV": 2.03, "spread_%_of_r²SCAN's": 19.0, "moments_in_r²SCAN_μB": {"free Ti": 4, "the slab that is left": 0.0}, "note": "That is r²SCAN's lowest state of the free atom, but the real one's has 2 unpaired electrons, by ASE's table."}, "trials_in_r²SCAN": [{"kick_eV": 8.548, "outcome": "the Ti turned back", "after_fs": 279, "steps_calculated": 108, "highest_rise_Å": 3.53, "gained_by_changes_of_spin_state_eV": 0.69, "drift_of_the_total_energy_%_of_the_kick": -0.3}, {"kick_eV": 9.018, "outcome": "Ti comes clear, but would fall back", "after_fs": 153, "steps_calculated": 76, "highest_rise_Å": 4.21, "kinetic_energy_along_the_normal_eV": 0.47, "binding_that_remains_eV": 0.53, "spare_eV": -0.03, "gained_by_changes_of_spin_state_eV": 0.13, "drift_of_the_total_energy_%_of_the_kick": -0.4}, {"kick_eV": 9.265, "outcome": "Ti leaves", "after_fs": 124, "steps_calculated": 56, "highest_rise_Å": 3.9, "kinetic_energy_along_the_normal_eV": 0.7, "binding_that_remains_eV": 0.38, "spare_eV": 0.28, "gained_by_changes_of_spin_state_eV": 0.39, "drift_of_the_total_energy_%_of_the_kick": 0.4}, {"kick_eV": 9.597, "outcome": "Ti leaves", "after_fs": 114, "steps_calculated": 56, "highest_rise_Å": 3.99, "kinetic_energy_along_the_normal_eV": 1.14, "binding_that_remains_eV": 0.36, "spare_eV": 0.73, "gained_by_changes_of_spin_state_eV": 0.02, "drift_of_the_total_energy_%_of_the_kick": 0.6}, {"kick_eV": 15.26, "outcome": "Ti leaves", "after_fs": 75, "steps_calculated": 56, "highest_rise_Å": 4.48, "kinetic_energy_along_the_normal_eV": 6.41, "binding_that_remains_eV": 0.61, "spare_eV": 5.9, "gained_by_changes_of_spin_state_eV": 0.03, "drift_of_the_total_energy_%_of_the_kick": -0.6}], "least_energy_of_a_particle_that_could_give_the_kick": {"about": "By the kinematics of one elastic head-on collision, from the r²SCAN threshold. They hold only for one direct hit from behind the atom, as by an electron that has crossed a thin foil, and aren't thresholds for a plasma's ions.", "an_ion_eV": {"He": 31.7, "Ne": 10.8, "Ar": 9.11, "Kr": 9.77, "Xe": 11.5}, "an_electron_keV": 169.0}, "tests_of_the_method": {"The frozen removal energy in r²SCAN on a shifted 4×4 mesh": {"eV": 10.63, "difference_eV": -0.05, "difference_%": -0.5}}, "structure": {"about": "In Å, with atoms counted from 0.", "cell": [[8.449, 0.0, 0.0], [0.0, 8.449, 0.0], [0.0, 0.0, 22.5]], "symbols": ["Ti", "Ti", "Ti", "Ti", "Ti", "Ti", "Ti", "Ti", "N", "N", "N", "N", "N", "N", "N", "N", "Ti", "Ti", "Ti", "Ti", "Ti", "Ti", "Ti", "Ti", "N", "N", "N", "N", "N", "N", "N", "N", "Ti", "Ti", "Ti", "Ti", "Ti", "Ti", "Ti", "Ti", "N", "N", "N", "N", "N", "N", "N", "N", "Ti", "Ti", "Ti", "Ti", "Ti", "Ti", "Ti", "Ti", "N", "N", "N", "N", "N", "N", "F", "F", "F", "F", "F", "F"], "positions": [[2.112, 4.224, 2.0], [4.224, 6.336, 2.0], [2.112, 0.0, 2.0], [4.224, 2.112, 2.0], [6.336, 4.224, 2.0], [0.0, 6.336, 2.0], [6.336, 0.0, 2.0], [0.0, 2.112, 2.0], [4.224, 4.224, 2.0], [6.336, 6.336, 2.0], [4.224, 0.0, 2.0], [6.336, 2.112, 2.0], [0.0, 4.224, 2.0], [2.112, 6.336, 2.0], [0.0, 0.0, 2.0], [2.112, 2.112, 2.0], [4.224, 4.224, 4.112], [6.336, 6.336, 4.112], [4.224, 0.0, 4.112], [6.336, 2.112, 4.112], [0.0, 4.224, 4.112], [2.112, 6.336, 4.112], [0.0, 0.0, 4.112], [2.112, 2.112, 4.112], [6.336, 4.224, 4.112], [0.0, 6.336, 4.112], [6.336, 0.0, 4.112], [0.0, 2.112, 4.112], [2.112, 4.224, 4.112], [4.224, 6.336, 4.112], [2.112, 0.0, 4.112], [4.224, 2.112, 4.112], [6.263, 4.216, 6.108], [-0.026, 6.338, 6.265], [6.311, 0.009, 6.363], [-0.016, 2.113, 6.303], [2.208, 4.218, 6.287], [4.242, 6.262, 6.299], [2.134, 0.006, 6.281], [4.238, 2.17, 6.115], [-0.009, 4.228, 6.274], [2.114, 6.332, 6.258], [0.005, -0.002, 6.274], [2.136, 2.111, 6.272], [4.241, 4.211, 6.211], [6.337, 6.312, 6.301], [4.208, 0.014, 6.305], [6.314, 2.133, 6.317], [0.105, 4.274, 8.265], [2.122, 6.298, 8.266], [0.038, -0.035, 8.406], [1.955, 2.143, 8.289], [6.34, -0.003, 10.335], [6.3, 6.464, 8.429], [4.126, -0.13, 8.428], [6.504, 2.021, 8.423], [2.129, 0.007, 8.423], [0.005, 6.284, 8.411], [6.304, 0.03, 8.384], [0.007, 2.145, 8.466], [2.007, 4.199, 8.367], [4.208, 6.428, 8.342], [4.222, 2.087, 8.365], [6.295, -1.964, 10.505], [4.374, 0.095, 10.468], [6.29, 1.988, 10.455], [-2.091, 4.196, 8.404], [8.268, -0.004, 10.536]], "held_atoms": [0, 1, 2, 3, 4, 5, 6, 7, 8, 9, 10, 11, 12, 13, 14, 15, 16, 17, 18, 19, 20, 21, 22, 23, 24, 25, 26, 27, 28, 29, 30, 31], "kicked_atoms": [52], "direction_of_the_kick": [0, 0, 1], "moves_of_over_0.2_Å_by_the_end_of_the_trial_at_9.265_eV": {"Ti 50": [-0.01, -0.05, 0.42], "Ti 52": [0.13, -0.01, 3.9], "Ti 53": [-0.04, 0.04, 0.38], "Ti 54": [0.02, 0.01, 0.49], "Ti 55": [-0.01, -0.03, 0.35], "F 63": [-0.05, -0.32, -0.03], "F 64": [-0.39, 0.06, 0.22], "F 65": [-0.07, 0.43, -0.01], "F 67": [0.39, -0.03, 0.06]}}, "run_times": ["r²SCAN relaxation in VASP (68 atoms): 1,136 s on 32 vCPUs (Intel Xeon).", "single point in VASP (r²SCAN), 9 runs (67 to 68 atoms): 193 to 1,026 s each on 32 vCPUs (AMD EPYC, Intel Xeon).", "single points of a free atom or molecule in VASP, in several spin states (r²SCAN) (1 atoms): 1,972 s on 16 vCPUs (AMD EPYC).", "a leg of a r²SCAN trajectory in VASP, 25 runs (68 atoms): 2,224 to 11,140 s each on 32 vCPUs (AMD EPYC, Intel Xeon).", "single points in VASP (r²SCAN, r²SCAN+rVV10, PBEsol, RPBE), 2 runs (67 to 68 atoms): 248 to 337 s each on 32 vCPUs (AMD EPYC).", "single points of a free atom or molecule in VASP, in several spin states (r²SCAN, r²SCAN+rVV10, PBEsol, RPBE) (1 atoms): 1,097 s on 16 vCPUs (AMD EPYC).", "r²SCAN single point in VASP, with Bader's charges by critic2 (68 atoms): 226 s on 32 vCPUs (AMD EPYC)."]}